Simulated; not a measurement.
{"fragment": "I2", "formula": "I2", "face": "Mo₃Si(110)", "about": "Part of a network of reactions for the thermal atomic layer deposition of Mo3Si on itself. The slab was cut from the crystal at rev-vdW-DF2's lattice (a = 4.891 Å), and is 6.7 Å thick, with its lowest 44% of atoms held and Si outermost. In rev-vdW-DF2 it had the lowest surface energy of 15 endings of 5 low-index faces that aren't polar, each in its smallest cell, at chemical potentials midway between those of the film's equilibria with its two neighbouring solids. In rev-vdW-DF2's tests of this slab with Cl, CO and an adatom, a finer k-mesh than the energies' moved an energy of adsorption by up to 0.008 eV (0.5%), a wider cell (where the site was the same) by 0.005 eV (0.3%), and more held layers by 0.05 eV (3.1%), where the percentages are of those energies' mean size.", "method": "Plane-wave PAW DFT. rev-vdW-DF2 made the structures and vibrations, from starts that learned potentials proposed, and r²SCAN+rVV10, optB88-vdW and RPBE are single points on those structures. optB88-vdW is close kin to rev-vdW-DF2, so their agreement shows little, and RPBE has no dispersion, so it binds large fragments too weakly. A star marks what is adsorbed. Each fragment is alone in its cell on a clean face, where a film that grows is crowded and rough. Energies are electronic, with no zero-point energy unless they say so. The slab is Mo48Si24, with its lowest 32 atoms held, in a cell of 1.35 nm² by 22.5 Å, with a dipole correction. Its k-mesh is 2×2 shifted for structures and 3×3 shifted for energies, which are extrapolated from a Gaussian smearing of 0.2 eV. Each energy had a search for lower electronic states. rev-vdW-DF2's also tested for a magnet, and the other methods have spin only where it found one. Free molecules and solids were relaxed in rev-vdW-DF2 too, in cells and meshes of their own, and each method has one cutoff for them and the slab. Atoms count as bonded within 1.22 times the sum of their covalent radii plus 0.1 Å, and hollows of different stacking aren't told apart. Wavenumbers are with the slab held still, so by the reduced mass the stretch of a bond to one of its atoms is too low, by up to about half where that atom is much the lighter.", "search": "The learned potential PET-MAD relaxed 40 starts, which were made by docking it at random sites. Another learned potential relaxed 48 more starts. DFT relaxed 2 of the proposed structures.", "known_errors": ["Against 9 binding energies of H, O and small molecules on Ru, Rh and Ir, derived from measurements, the mean absolute error was 0.33 eV (29% of the mean size) in rev-vdW-DF2, 0.49 (43%) in r²SCAN+rVV10, 0.33 (29%) in optB88-vdW and 0.29 (25%) in RPBE. In rev-vdW-DF2, all of them were too strong. RPBE's error is mostly that of NH₃ and two alkanes, which it binds too weakly or not at all. In rev-vdW-DF2, 7 differences between them of over 0.2 eV (0.61 on average) were 25% off, and 100% had the right sign. So rev-vdW-DF2 missed our pass mark (0.2 eV and 25%, with differences under 50% off and 85% right in sign). Trends between faces are barely tested. No measured case had a halogen, a precursor or a large ligand, or was on Mo or a compound.", "A random 75 early fragments were searched again, about three times as hard and from another seed. In rev-vdW-DF2 that found a state over 0.1 eV lower (3% of a mean formation energy) in 6 of them, by at most 0.8 eV. The larger ones among them had had about 50 to 65 starts on PET-MAD, where later ones have 112."], "first_starts_that_became_something_else_on_PET-MAD": {"2 I*": 40}, "outcome": "No minimum was found in which it stays whole. In rev-vdW-DF2 the lowest of its starts relaxed to 2 I*.", "run_times": ["a search for a fragment's poses with the learned potential PET-MAD (74 atoms): 196 s on 16 vCPUs (AMD EPYC).", "relaxations with a learned potential, and not DFT (74 atoms): 7 s on one shared H100.", "rev-vdW-DF2 relaxation of a slab, 3 runs (72 to 74 atoms): 31 to 145 s each on 16 vCPUs (AMD EPYC).", "rev-vdW-DF2 single point on a slab, with a search for lower electronic states, 2 runs (72 atoms): 19 to 259 s each on 16 vCPUs (AMD EPYC).", "r²SCAN+rVV10 single point on a slab, with a search for lower electronic states (72 atoms): 95 s on 16 vCPUs (AMD EPYC).", "optB88-vdW single point on a slab, with a search for lower electronic states (72 atoms): 30 s on 16 vCPUs (AMD EPYC).", "RPBE single point on a slab, with a search for lower electronic states (72 atoms): 39 s on 16 vCPUs (AMD EPYC)."]}